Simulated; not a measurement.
{"formula": "BeTe", "space_group": "P6_3mc", "property": "surface energy and band edges", "of": {"face": "(2 1 -3 0)", "termination": "BeTe, with BeTe at 0.43 Å beneath it as cut"}, "method": {"name": "r²SCAN on a slab, with HSE06 for the band edges that are marked so", "program": "dft", "known_error": "In our tests on ten faces, ionisation energies were on average 0.4 eV off in HSE06 and 0.8 in r²SCAN, and up to 1.1 and 1.7 too low (MgO), and seven faces' affinities 0.3 and 0.4 eV off on average, and up to 0.9 and 1.2; the surface energy is untested."}, "notes": ["The band edges are the crystal's own, and leave out the face's states in the gap.", "The cut breaks 8.6 Be–Te (2.45 Å) bonds per nm², for the two new faces together.", "The slab is bare and stoichiometric. A learned potential (PET-OMat) chose its cut and starting positions, from which r²SCAN relaxed it, with its middle held. A reconstruction may have been missed.", "The remaining notes are on the crystal's structure and ground state.", "The gap in r²SCAN is typically 20 to 30% too narrow, by our tests.", "With spin–orbit coupling a gap in r²SCAN is usually too narrow, so it needn't be nearer the real one than the gap without."], "values": {"surface_energy_J_per_m2": 0.41, "ionisation_energy_eV": 5.28, "electron_affinity_eV": 2.71, "ionisation_energy_hse06_eV": 5.51, "electron_affinity_hse06_eV": 2.6, "gap_at_face_eV": 2.41, "empty_surface_states_below_conduction_bottom_eV": 0.17, "tensile_surface_stress_averaged_over_directions_N_per_m": 0.1, "outer_atoms_move_out_from_slab_middle_A": {"Be": -0.54, "Te": 0.12}}, "structure": {"cell": {"a": 3.987, "c": 6.582}, "sites": [["Be", "2b", "1/3", "2/3", 0], ["Te", "2b", "1/3", "2/3", 0.3736]], "relaxed_in": "r²SCAN", "starting_structure": "a calculated one from the Materials Project", "slab": {"atoms": 48, "thickness_A": 15.7, "surface_cell": {"a": 6.58, "b": 10.55, "gamma": 90.0}}}, "ground_state": {"method": "r²SCAN", "program": "dft", "energy_above_hull_meV_per_atom": 6, "magnetic_order": "none"}, "notes_on_the_results": {"notes": ["The values leave out spin–orbit coupling, which takes the crystal's gap from 2.57 to 2.28 eV, and can move both band edges.", "The remaining notes are on the crystal's structure and ground state.", "The crystal lies 6 meV per atom above another structure of this formula, one from the Materials Project in space group F-43m."]}, "run_times": {"this_property": ["The learned potential PET-OMat, first guess at the structure, which DFT may not use (4 atoms): 8 s on 4 vCPUs (AMD EPYC).", "The learned potential PET-OMat, screening and relaxations of candidate slabs, 3 runs (at most 128 atoms): from 36 s (1 face) to 2.7 min (12 faces) on 16 vCPUs (AMD EPYC), summing to 4.0 min.", "r²SCAN relaxation in a fixed cell, 6 runs (cell with vacuum): from 10 s (20 atoms, 15 k-points, 4 steps) to 36 s (40 atoms, 9 k-points, 4 steps) on 16 vCPUs, summing to 2.2 min.", "r²SCAN single point, 10 runs: from 5 s (4 atoms, 156 k-points) to 95 s (32 atoms, 8 k-points, cell with vacuum) on 4 vCPUs, summing to 5.9 min.", "r²SCAN single point, 2 runs (cell with vacuum): 20 s (40 atoms, 12 k-points) and 26 s (48 atoms, 8 k-points) on 16 vCPUs (Intel Xeon).", "r²SCAN single point with band energies, 3 runs (cell with vacuum): from 33 s (40 atoms, 12 k-points, bands at 16 k-points) to 78 s (48 atoms, 8 k-points, bands at 14 k-points) on 16 vCPUs (Intel Xeon), summing to 2.8 min.", "r²SCAN single point with band energies, 2 runs (4 atoms, bands at 1 k-point): 4 s (144 k-points) and 4 s (108 k-points) on 4 vCPUs (AMD EPYC).", "HSE06 single point (4 atoms, 144 k-points): 6 s on 16 vCPUs (AMD EPYC).", "HSE06 single point, 3 runs (cell with vacuum): from 21 s (28 atoms, 4 k-points) to 53 s (32 atoms, 4 k-points) on 16 vCPUs (Intel Xeon), summing to 1.9 min.", "Together these used 3.6 vCPU-hours.", "These runs were for 3 cuts of its faces together."]}}